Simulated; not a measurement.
{"formula": "MnWO4", "space_group": "P2/c", "property": "the optical frequencies, with the atoms that move in each", "method": {"name": "lattice dynamics at Γ, starting from the crystal as relaxed in rVV10", "program": "VASP 6.6.1", "run_in": "rVV10", "as_run": ["VASP calculated the vibrations at Γ from displacements in rVV10, for the relaxed crystal, in its magnetic order."], "in_general": "The harmonic frequencies at the zone centre of the primitive cell are calculated in the ground state's own method and magnetic order, for a metal or an insulator. They leave out the longitudinal shift, anharmonicity and the rest of the zone, so they can't show that a crystal is stable. Against 15 or more crystals' measurements, r²SCAN's and HSE06's highest frequency was typically 2 or 3% off, more if soft. Our DFT code gives the force constants, or VASP the forces on displaced atoms, from which our own scripts take them. The scripts impose the crystal's symmetry and the acoustic sum rule, and find the modes."}, "notes": ["VASP calculated the vibrations at Γ from displacements in rVV10, for the relaxed crystal, in its magnetic order."], "values": {"lowest_optical_vibration_at_Γ_in_cm⁻¹": 94, "highest_vibration_at_Γ_without_the_longitudinal_shift_in_cm⁻¹": 766}, "structure": {"cell": {"a": 4.771, "b": 5.792, "c": 5.044, "beta": 90.97}, "sites": [["Mn", "2e", 0, 0.177, 0.25], ["W", "2f", 0.5, 0.6794, 0.25], ["O", "4g", 0.2428, 0.1235, 0.5992], ["O", "4g", 0.2829, 0.3935, 0.0616]], "relaxed_in": "rVV10", "starting_structure": "a measured one from the Crystallography Open Database"}, "notes_on_the_results": {"notes": ["Optical vibrations at Γ in cm⁻¹, each with the element that has the largest share of its kinetic energy: 94 (83% W), 126 (61% W), 157 (47% W), 160 (45% O), 175 (55% O), 177 (80% Mn), 182 (52% Mn), 196 (67% Mn), 211 (66% Mn), 235 (85% O), 257 (76% O), 262 (97% O), 276 (37% Mn), 279 (54% O), 296 (80% O), 298 (96% O), 322 (88% O), 325 (98% O), 355 (91% O), 381 (97% O), 404 (99% O), 426 (96% O), 444 (97% O), 471 (98% O), 507 (90% O), 507 (99% O), 609 (96% O), 610 (97% O), 636 (98% O), 692 (90% O), 716 (92% O), 759 (99% O), 766 (96% O). In a polar crystal these are the transverse frequencies.", "Each element's frequency in cm⁻¹, if one of its atoms moved in every primitive cell, all in step, with the other atoms held, as a root mean square over sites and directions: Mn 199, W 233 and O 469. The root mean square of all the frequencies at Γ, with the three acoustic ones as zero, is 403 cm⁻¹."]}, "run_times": {"this_calculation": ["VASP, rVV10 forces in one displaced cell for Γ phonons, 18 runs (24 atoms, 80 k-points, spin-polarised): 20 to 61 min each on 16 vCPUs, summing to 8.6 h."]}}